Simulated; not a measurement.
{"formula": "NiCO3", "space_group": "R-3c", "property": "the elastic constants, and the bulk, shear and Young's moduli, in HSE06+D3", "method": {"name": "small strains in HSE06, starting from the crystal as relaxed in HSE06+D3", "program": "dft", "run_in": "HSE06+D3", "as_run": ["The DFT code strained the relaxed crystal in HSE06+D3. Its stresses aren't corrected for its coarse k-mesh, since r²SCAN may not hold this insulator's state."], "by_quantity": ["bulk modulus: HSE06+D3, Hill's mean"], "in_general": "The crystal is relaxed in HSE06, with D3 dispersion if its ground state is in HSE06+D3 or has layers, chains or molecules, and strained slightly along each independent direction, in its magnetic order. Each cell's atoms are relaxed on a coarse k-mesh, and r²SCAN's change of stress on a fine one corrects for that, except in magnetic, correlated or nearly gapless insulators. The moduli are Hill's means at 0 K. The DFT code relaxes the crystal and each strained cell's atoms, and gives the stresses. Our own scripts combine them and fit the constants."}, "notes": ["The DFT code strained the relaxed crystal in HSE06+D3. Its stresses aren't corrected for its coarse k-mesh, since r²SCAN may not hold this insulator's state."], "caution": "Some of these results are doubtful; see the notes after them.", "structure": {"cell": {"a": 4.581, "c": 14.643}, "sites": [["Ni", "6b", 0, 0, 0], ["C", "6a", 0, 0, 0.25], ["O", "18e", 0.2787, 0, 0.25]], "relaxed_in": "HSE06+D3", "starting_structure": "a measured one from the Crystallography Open Database"}, "values": {"bulk_modulus_in_HSE06+D3_in_GPa": 148, "shear_modulus_in_HSE06+D3_in_GPa": 79, "Young's_modulus_in_HSE06+D3_in_GPa": 202}, "notes_on_the_results": {"notes": ["Elastic constants in GPa (atoms relaxed under strains of about 1%, x along a and y in the plane of a and b): C₁₁ = 319, C₁₂ = 109, C₁₃ = 89.0, C₃₃ = 181, C₄₄ = 69.1, C₁₄ = 23.7.", "A polycrystal, by Hill's mean: bulk modulus 148 GPa, shear modulus 79.2 GPa, Young's modulus 202 GPa, Poisson's ratio 0.27."], "on_the_method": {"caveats": ["D3's coefficients change steeply with this crystal's size, which may have given it a false cell, energy, modulus or magnetic order."]}}, "run_times": {"this_calculation": ["HSE06+D3 relaxation in a fixed cell for the elastic constants, 5 runs (10 atoms, 50 k-points, spin-polarised): from 34 s (1 step) to 2.8 min (7 steps) on 16 vCPUs, summing to 9.3 min."]}}